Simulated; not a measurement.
{"material": "amorphous SiO₂/largely crystalline HfO₂ with an oxide layer of 75% Ac and 25% Eu", "family": "dipole layers between amorphous silica and largely crystalline hafnia", "design": {"dopant": "Eu", "codopant": "Ac", "share": 75}, "added_cations_1e14_per_cm2": {"Ac": 5.44, "Eu": 1.81}, "method": "Learned potentials made this structure. NEP89 quenched the two films, and PET-MAD relaxed them, and then, with every mass set to 25 u, melted the middle of the stack at 5000 K, held it at 3200 K for 4.5 ps, cooled it to 1400 K in 9 ps and then to 100 K, and relaxed it. r²SCAN in VASP at 420 eV (PAW, Γ point, dipole correction) then relaxed it for up to 12 steps, towards 0.12 eV/Å. Atoms tagged 0 stayed where the potentials put them, and those tagged 2 moved as one body. A threshold shift is the vacuum step of a blank, which is the same stack with a layer of HfO₂, less this stack's. The learned potential is poor for open 4f shells, so it melted Y in place of Eu, and only the DFT relaxation tells the two apart. There Eu is trivalent, with its 4f electrons held in the core, so their levels are left out of the gap. Our DFT code has no PAW file of Eu, Gd or Yb with 4f in the core, so VASP calculated these cells. The undoped ones are our DFT code's.", "check_against_measurements": "This method missed its check: for six elements, differences between mean shifts were 0.32 V off, where 0.25 was allowed and predicting no change gives 0.44. That supports a large change's direction, and not its size. The other quantities are unchecked. No measured shift was compared for Ac. No measured shift was compared for Eu.", "limits": "There is no silicon channel, gate metal or fixed charge, and the layer was put at the interface by hand. The potentials have no explicit long-range electrostatics. PET-MAD's energies favour large dipoles more than r²SCAN's do, so it probably exaggerates differences between layers. The slab's free faces can set its gap. The melt's height is fixed by an assumed volume for each oxide, which the added thickness mostly repeats.", "note": "This is one small glass. Its step scatters from glass to glass by 0.6 to 1.2 V, depending on the layer, so only the mean of many is a prediction. A state's shares are of its weight inside VASP's PAW spheres, and another division would give other shares.", "zero_of_the_shifts": "The blank only adds HfO₂ to HfO₂, which should shift nothing, yet its vacuum step lies 0.26 ± 0.05 V from that of the stack with no layer, for an unknown cause. So the zero of these shifts is unsure by about that much, and those from the blank were mostly more negative than the measured ones.", "threshold_shift_of_all_cells_V": {"mean": -0.591, "standard_error": 0.068, "cells": 127, "mean_from_the_stack_with_no_layer": -0.326}, "r2SCAN": {"vacuum_step_hafnia_less_silica_eV": -2.641, "slab_gap_eV": 3.422, "highest_filled_state_shares": {"Si": 0.0, "O": 0.79, "Hf": 0.0, "Eu": 0.11, "Ac": 0.09}, "lowest_empty_state_shares": {"Si": 0.0, "O": 0.14, "Hf": 0.86, "Eu": 0.0, "Ac": 0.0}, "threshold_shift_V": 0.863, "largest_force_left_eV_per_angstrom": 0.272, "dopants": {"Ac": {"effective_coordination_number": 5.5, "oxygen_bond_angstrom": 2.53, "share_of_its_oxygens_on_Si": 0.62, "share_of_its_oxygens_on_Hf": 0.35}, "Eu": {"effective_coordination_number": 4.71, "oxygen_bond_angstrom": 2.283, "share_of_its_oxygens_on_Si": 0.25, "share_of_its_oxygens_on_Hf": 0.38}}, "Si_O_Si_bridges": 40, "oxygens_on_one_Si": 16, "O_O_bonds": 0}, "structure_from_the_learned_potentials": {"cell_angstrom": [10.5, 10.5, 30.0], "elements": "Si O O Si O O O O O O O O O O Si O O O O Si O Si O Si O O O Si O O Si O Si Si O O O O O Si O O Si Si Si Si Si O O O O O O Si Si O O O Si Si Si Si O O O O O O Si Si O O O O O Hf O O Hf Hf O O O Hf Hf O Hf O Hf O O Hf O O O O O O O O O O Hf Hf O Hf O Hf Hf Hf O O Hf O O O O O O O O Hf O O O O O O Hf O O Hf O Hf Hf O Hf O Hf Hf Hf O O O O Eu O Ac Eu O Ac O O O O Ac O O Ac Ac O O O Ac", "tags": "01100000110010110111111101010010011001101110101111100110110000110000011012222112121222122211122222122121112111112111221112112121122211112221212211111111111111111111", "positions_angstrom": [[5.218, 5.362, 8.213], [1.539, 6.34, 11.622], [9.044, 3.536, 9.651], [4.324, 3.213, 6.324], [1.137, 1.319, 6.14], [6.629, 0.207, 6.342], [0.399, 10.289, 8.294], [4.559, 6.758, 7.654], [3.178, 3.566, 10.293], [1.555, 2.878, 15.169], [2.836, 3.386, 5.682], [2.194, 7.564, 6.87], [0.834, 8.28, 10.209], [7.838, 1.337, 8.46], [1.724, 3.237, 9.588], [9.622, 6.208, 10.282], [4.456, 1.588, 6.453], [9.094, 9.435, 10.03], [7.437, 9.637, 12.159], [0.897, 1.675, 16.023], [5.49, 5.431, 9.793], [4.402, 9.813, 9.652], [3.523, 0.233, 10.656], [6.238, 4.447, 10.871], [0.028, 6.51, 5.722], [10.191, 1.066, 15.068], [10.154, 7.907, 7.875], [0.196, 7.103, 11.143], [5.563, 3.87, 5.448], [4.366, 4.037, 7.747], [9.223, 7.482, 16.328], [4.326, 9.26, 6.502], [7.028, 4.199, 6.15], [9.846, 4.91, 9.31], [9.97, 7.633, 12.484], [3.38, 8.829, 8.866], [7.637, 2.713, 6.358], [5.413, 8.983, 10.633], [7.442, 5.096, 11.648], [1.472, 2.885, 6.419], [2.703, 4.4, 12.842], [5.778, 7.83, 13.154], [5.883, 9.124, 12.199], [0.607, 7.782, 6.552], [1.546, 5.55, 13.022], [0.201, 0.11, 6.673], [8.733, 10.294, 11.382], [4.895, 10.281, 12.865], [0.197, 4.736, 13.349], [5.126, 4.074, 12.014], [8.728, 8.528, 15.181], [1.792, 2.91, 8.01], [9.182, 0.542, 6.361], [3.637, 3.536, 11.835], [7.971, 2.319, 9.744], [9.522, 5.233, 7.771], [6.566, 3.045, 10.087], [1.019, 2.189, 10.56], [10.381, 8.952, 9.107], [7.81, 1.194, 6.858], [5.103, 0.162, 6.894], [3.623, 8.076, 7.441], [0.906, 4.636, 9.576], [8.397, 1.352, 10.98], [5.194, 0.178, 8.502], [0.514, 9.245, 5.838], [6.644, 5.122, 7.445], [0.252, 3.848, 5.946], [9.777, 5.136, 6.184], [3.522, 0.447, 12.266], [3.465, 2.061, 12.502], [8.309, 4.967, 5.462], [3.377, 1.57, 20.108], [5.464, 8.316, 22.727], [5.465, 5.597, 22.543], [1.967, 6.851, 24.124], [1.966, 5.598, 22.543], [2.022, 9.449, 18.838], [8.919, 5.817, 20.499], [5.462, 1.596, 24.116], [1.854, 0.412, 16.26], [3.712, 0.303, 24.481], [3.689, 9.643, 20.986], [7.213, 9.434, 23.013], [0.214, 4.188, 23.03], [1.961, 3.071, 22.734], [3.692, 8.081, 18.494], [7.211, 2.743, 24.55], [8.961, 1.596, 24.119], [8.964, 3.074, 22.738], [0.261, 2.402, 17.363], [3.932, 3.227, 19.124], [0.449, 1.518, 20.292], [7.213, 7.998, 24.546], [1.957, 0.347, 22.529], [8.968, 5.602, 22.549], [8.961, 0.349, 22.53], [1.966, 8.318, 22.726], [3.724, 4.461, 20.846], [0.212, 2.742, 24.552], [5.462, 0.345, 22.529], [7.255, 3.006, 17.04], [3.714, 4.186, 23.023], [1.992, 0.176, 20.474], [0.224, 4.418, 20.896], [5.549, 5.995, 20.34], [3.716, 7.999, 24.545], [2.014, 5.7, 20.31], [7.242, 3.42, 18.945], [0.032, 3.149, 19.224], [9.174, 9.572, 18.856], [5.487, 4.622, 18.786], [5.465, 6.85, 24.125], [7.39, 7.094, 20.384], [5.578, 7.333, 18.688], [8.651, 2.031, 19.468], [7.211, 0.301, 24.486], [3.717, 5.554, 24.498], [7.139, 9.998, 20.528], [0.211, 8.071, 16.797], [0.242, 9.55, 20.874], [3.715, 9.434, 23.009], [7.211, 4.513, 20.845], [1.937, 4.104, 18.914], [7.215, 5.554, 24.503], [6.837, 9.859, 17.141], [8.965, 8.32, 22.735], [0.107, 6.901, 20.192], [9.131, 0.333, 20.401], [5.464, 3.07, 22.731], [0.222, 5.555, 24.506], [1.961, 1.596, 24.117], [9.046, 4.57, 18.876], [5.218, 0.393, 20.375], [7.14, 8.666, 18.661], [8.389, 7.38, 17.727], [0.216, 9.436, 23.011], [0.209, 0.301, 24.486], [8.967, 6.853, 24.131], [0.367, 8.327, 18.79], [7.214, 4.188, 23.028], [5.765, 1.702, 15.138], [3.712, 2.744, 24.546], [0.219, 7.999, 24.545], [9.506, 6.055, 15.645], [4.381, 6.801, 14.843], [4.031, 2.521, 17.308], [7.842, 0.898, 15.802], [5.42, 3.765, 15.944], [3.696, 6.921, 20.331], [4.22, 0.303, 16.298], [3.671, 5.156, 16.026], [6.163, 5.559, 14.908], [2.242, 10.438, 13.086], [5.788, 2.162, 19.639], [7.987, 6.337, 13.52], [4.83, 9.867, 18.714], [1.963, 6.818, 18.481], [1.384, 5.089, 16.266], [0.555, 2.238, 12.798], [3.852, 8.233, 16.501], [9.885, 10.486, 12.496], [2.045, 6.581, 14.209], [0.542, 9.097, 14.172]]}, "structure_after_r2SCAN": {"cell_angstrom": [10.5, 10.5, 30.0], "elements": "Si O O Si O O O O O O O O O O Si O O O O Si O Si O Si O O O Si O O Si O Si Si O O O O O Si O O Si Si Si Si Si O O O O O O Si Si O O O Si Si Si Si O O O O O O Si Si O O O O O Hf O O Hf Hf O O O Hf Hf O Hf O Hf O O Hf O O O O O O O O O O Hf Hf O Hf O Hf Hf Hf O O Hf O O O O O O O O Hf O O O O O O Hf O O Hf O Hf Hf O Hf O Hf Hf Hf O O O O Eu O Ac Eu O Ac O O O O Ac O O Ac Ac O O O Ac", "tags": "01100000110010110111111101010010011001101110101111100110110000110000011012222112121222122211122222122121112111112111221112112121122211112221212211111111111111111111", "positions_angstrom": [[5.218, 5.362, 8.213], [1.517, 6.269, 11.572], [9.024, 3.512, 9.617], [4.324, 3.213, 6.324], [1.137, 1.319, 6.14], [6.629, 0.207, 6.342], [0.399, 10.289, 8.294], [4.559, 6.758, 7.654], [3.148, 3.567, 10.313], [1.473, 2.558, 15.073], [2.836, 3.386, 5.682], [2.194, 7.564, 6.87], [0.816, 8.264, 10.213], [7.838, 1.337, 8.46], [1.712, 3.214, 9.587], [9.595, 6.191, 10.255], [4.456, 1.588, 6.453], [9.061, 9.408, 10.018], [7.344, 9.677, 12.161], [0.772, 1.387, 15.942], [5.496, 5.385, 9.797], [4.395, 9.818, 9.637], [3.527, 0.238, 10.643], [6.229, 4.334, 10.824], [0.028, 6.51, 5.722], [10.001, 0.872, 15.041], [10.154, 7.907, 7.875], [0.179, 7.062, 11.119], [5.563, 3.87, 5.448], [4.366, 4.037, 7.747], [9.104, 7.19, 16.245], [4.326, 9.26, 6.502], [7.028, 4.199, 6.15], [9.83, 4.886, 9.304], [9.949, 7.542, 12.471], [3.38, 8.829, 8.866], [7.637, 2.713, 6.358], [5.41, 8.95, 10.576], [7.507, 4.875, 11.566], [1.472, 2.885, 6.419], [2.851, 4.487, 12.873], [5.791, 7.724, 13.052], [5.822, 9.051, 12.146], [0.607, 7.782, 6.552], [1.546, 5.482, 12.973], [0.201, 0.11, 6.673], [8.682, 10.25, 11.37], [4.792, 10.143, 12.845], [0.265, 4.578, 13.317], [5.16, 3.93, 11.985], [8.651, 8.286, 15.113], [1.792, 2.91, 8.01], [9.182, 0.542, 6.361], [3.635, 3.496, 11.844], [7.968, 2.294, 9.739], [9.522, 5.233, 7.771], [6.517, 2.947, 10.008], [1.018, 2.13, 10.517], [10.381, 8.952, 9.107], [7.81, 1.194, 6.858], [5.103, 0.162, 6.894], [3.623, 8.076, 7.441], [0.888, 4.612, 9.571], [8.413, 1.335, 10.988], [5.194, 0.178, 8.502], [0.514, 9.245, 5.838], [6.644, 5.122, 7.445], [0.252, 3.848, 5.946], [9.777, 5.136, 6.184], [3.462, 0.411, 12.254], [3.409, 2.026, 12.512], [8.309, 4.967, 5.462], [3.32, 1.198, 19.975], [5.379, 7.961, 22.578], [5.38, 5.242, 22.394], [1.882, 6.496, 23.975], [1.881, 5.243, 22.394], [1.974, 9.11, 18.732], [8.807, 5.447, 20.349], [5.377, 1.241, 23.967], [1.665, 0.06, 16.15], [3.627, -0.052, 24.332], [3.608, 9.296, 20.864], [7.128, 9.079, 22.864], [0.129, 3.834, 22.881], [1.876, 2.716, 22.585], [3.626, 7.72, 18.391], [7.126, 2.388, 24.401], [8.876, 1.241, 23.97], [8.879, 2.719, 22.588], [0.253, 2.134, 17.309], [3.87, 2.883, 19.027], [0.373, 1.128, 20.123], [7.128, 7.643, 24.398], [1.872, -0.008, 22.38], [8.883, 5.247, 22.4], [8.876, -0.006, 22.381], [1.881, 7.963, 22.577], [3.644, 4.089, 20.751], [0.126, 2.388, 24.403], [5.377, -0.01, 22.38], [7.18, 2.576, 16.891], [3.629, 3.831, 22.874], [1.923, -0.162, 20.332], [0.116, 4.055, 20.795], [5.497, 5.633, 20.185], [3.63, 7.644, 24.396], [1.927, 5.347, 20.175], [7.178, 3.016, 18.74], [-0.066, 2.8, 19.132], [9.071, 9.176, 18.768], [5.434, 4.253, 18.662], [5.38, 6.495, 23.976], [7.294, 6.713, 20.275], [5.499, 6.974, 18.575], [8.574, 1.697, 19.422], [7.126, -0.054, 24.336], [3.632, 5.2, 24.349], [7.059, 9.655, 20.438], [0.09, 7.734, 16.764], [0.18, 9.19, 20.751], [3.63, 9.079, 22.86], [7.134, 4.142, 20.731], [1.856, 3.773, 18.86], [7.13, 5.2, 24.354], [6.744, 9.534, 16.94], [8.88, 7.966, 22.586], [-0.0, 6.526, 20.078], [9.048, -0.034, 20.25], [5.379, 2.715, 22.582], [0.137, 5.2, 24.357], [1.876, 1.241, 23.968], [8.95, 4.207, 18.745], [5.147, 0.054, 20.25], [6.995, 8.397, 18.479], [8.185, 7.053, 17.578], [0.131, 9.081, 22.862], [0.124, -0.054, 24.337], [8.882, 6.498, 23.982], [0.314, 7.986, 18.717], [7.128, 3.833, 22.879], [5.538, 1.387, 14.986], [3.627, 2.389, 24.398], [0.134, 7.644, 24.396], [9.382, 5.774, 15.544], [4.302, 6.551, 14.706], [3.874, 2.244, 17.223], [7.639, 0.336, 15.219], [5.34, 3.473, 15.783], [3.634, 6.522, 20.206], [4.084, 0.028, 16.261], [3.57, 4.92, 15.956], [6.099, 5.31, 14.757], [2.166, 10.386, 13.038], [5.71, 1.798, 19.499], [7.961, 6.187, 13.417], [4.836, 9.464, 18.646], [1.876, 6.506, 18.414], [1.248, 4.785, 16.108], [0.46, 2.072, 12.749], [3.779, 7.964, 16.441], [9.78, 10.357, 12.538], [1.919, 6.533, 14.185], [0.566, 8.927, 14.212]]}, "run_times": ["melt and quench of 2 cells with the learned potential PET-MAD, 64 runs (164 atoms): 3,180 to 7,196 s each on 4 vCPUs (AMD EPYC).", "r²SCAN relaxation in VASP, 128 runs (164 atoms): 1,221 to 12,076 s each on 16 vCPUs (AMD EPYC, Intel Xeon).", "HSE06 single point in VASP, 4 runs (164 atoms): 1,514 to 2,201 s each on 16 vCPUs (AMD EPYC)."]}